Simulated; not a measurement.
{"formula": "EuVO4", "space_group": "I4_1/amd", "property": "relaxed structure and ground state", "method": {"name": "optB86b-vdW", "program": "VASP 6.6.1", "in_general": "The crystal is relaxed with density functional theory in VASP, a plane-wave PAW code, using optB86b-vdW, a nonlocal van der Waals functional, with spin. DFT starts from a learned potential's guess (PET-MAD or PET-OMat) where that lies near the starting structure, and from the starting structure too where the guess goes far. A few collinear magnetic orders are tried wherever a moment survives, and the relaxation keeps the starting symmetry unless such an order lowers it. All this is at 0 K, for perfectly ordered crystals, without zero-point energy, spin–orbit coupling or a Hubbard U. VASP gives the energies, forces and stresses, and our own optimiser moves the atoms and the cell, with the stress corrected for the finite cutoff.", "caveats": ["The ground state's runs didn't search the filling of the open d or f shell, so a state of lower energy, perhaps with a gap, may have been missed."]}, "caution": "Some of these results are doubtful; see the notes after them.", "structure": {"origin_choice": 2, "cell": {"a": 7.271, "c": 6.387}, "sites": [["Eu", "4a", 0, 0.75, 0.125], ["V", "4b", 0, 0.25, 0.375], ["O", "16h", 0, 0.0676, 0.2044]], "relaxed_in": "optB86b-vdW", "starting_structure": "a calculated one from the Materials Project", "before_relaxation": {"space_group": "I4_1/amd", "origin_choice": 2, "cell": {"a": 7.295, "c": 6.402}, "sites": [["Eu", "4a", 0, 0.75, 0.125], ["V", "4b", 0, 0.25, 0.375], ["O", "16h", 0, 0.0685, 0.2043]]}}, "values": {"volume_Å3_per_atom": 14.07, "density_g_per_cm3": 5.25, "formation_energy_eV_per_atom": -2.901, "band_gap_eV": 0.0, "magnetic_order": "ferromagnetic", "net_spin_moment_μB_per_formula_unit": 6.0, "largest_atomic_spin_moment_μB": 6.01}, "notes_on_the_results": {"notes": ["Relaxed EuVO₄: space group I4_1/amd, 12 atoms in the primitive cell, 14.07 Å³ per atom, 5.25 g/cm³", "Neighbours: Eu has 8 O (4 at 2.36 and 4 at 2.49 Å) [distorted EuO₈ triangular dodecahedron]. V has 4 O at 1.72 Å [VO₄ tetrahedron, angles 101 to 114°]. O has 1 V at 1.72 Å and 2 Eu at 2.36 and 2.49 Å. The shortest Eu–V distance is 3.19 Å, Eu–Eu 3.97 Å and V–V 3.97 Å.", "Formation energy: −2.901 eV per atom, from bcc Eu (space group Im-3m, antiferromagnetic in optB86b-vdW), bcc V (space group Im-3m) and O₂ molecules.", "A moment of about 6 μB marks Eu as trivalent, or nearly so. The real trivalent ion has no moment in its ground state, since its orbital moment, which is left out here, cancels its spin. Functionals also tend to put its one empty majority-spin 4f level too low, which can make a gap far too narrow.", "Magnetism: ferromagnetic, with a net moment of 6.00 μB per formula unit (μ₀M = 0.828 T). The moments within atomic spheres, whose radii are about 0.4 of each atom's shortest bond and so grow with it, are Eu 6.01, O −0.05 μB.", "This is the lowest state found from 21 collinear starts. On one structure close to the final one, rougher runs with fewer k-points give the states these energies in meV per Eu, by the share of Eu–Eu pairs that are opposed: parallel, 0; 1/4 at 3.97 Å and 3/4 at 6.01 Å, +19.7; half at 3.97 Å and half at 6.01 Å, +25; 3/4 at 3.97 Å and 1/4 at 6.01 Å, +37; all at 3.97 Å and all at 6.01 Å, +45. With each relaxed and with the full k-points, the best other state (1/4 at 3.97 Å and 1/4 at 6.01 Å) lies 15.1 meV per Eu higher.", "The starting symmetry leaves electrons in a partly filled degenerate level, so strains that split it were tried too, and led to this state.", "Spin–orbit coupling, which is left out here, splits an f shell's levels by itself, so the real crystal may have no such gain and no such distortion.", "Band gap (optB86b-vdW): none, as the valence and conduction bands overlap, by at least 0.10 eV. The density of states at the Fermi level, averaged over about 0.1 eV, is 1.84 per eV per atom. Its spin polarisation is 100%, in favour of the majority spin. It is a half-metal: the minority spin has a gap of 3.16 eV, with the Fermi level 0.64 eV above the gap's lower edge. But optB86b-vdW puts europium's filled 4f states too high, which often closes a gap, and makes what is said of the two spins unreliable. The electrons here nearly fill whole bands, so the real crystal may well be a semiconductor."], "on_the_method": {"caveats": ["A moment of about 6 μB marks Eu as trivalent, or nearly so. The real trivalent ion has no moment in its ground state, since its orbital moment, which is left out here, cancels its spin. Functionals also tend to put its one empty majority-spin 4f level too low, which can make a gap far too narrow.", "The density of states at the Fermi level, averaged over about 0.1 eV, is 1.84 per eV per atom. Its spin polarisation is 100%, in favour of the majority spin. It is a half-metal: the minority spin has a gap of 3.16 eV, with the Fermi level 0.64 eV above the gap's lower edge. But optB86b-vdW puts europium's filled 4f states too high, which often closes a gap, and makes what is said of the two spins unreliable."]}}, "run_times": {"this_calculation": ["VASP, optB86b-vdW single point, 18 runs (12 atoms, spin-polarised): from 87 s (3×3×3 k-mesh, light settings) to 14 min (45 k-points, light settings) on 16 vCPUs, summing to 84 min.", "VASP, optB86b-vdW single point, 13 runs (spin-polarised): from 5.2 min (24 atoms, 36 k-points, light settings) to 4.3 h (48 atoms, 64 k-points) on 32 vCPUs (AMD EPYC), summing to 8.0 h.", "The learned potential PET-OMat, finite-difference Hessian to precondition DFT's relaxation, 7 runs: from 6 s (12 atoms) to 15 s (48 atoms) on 4 vCPUs (AMD EPYC), summing to 79 s.", "VASP, optB86b-vdW relaxation, 3 runs (12 atoms, spin-polarised): from 12 min (5×5×5 k-mesh, 4 steps) to 30 min (256 k-points, 5 steps) on 16 vCPUs, summing to 63 min.", "VASP, optB86b-vdW relaxation, 4 runs (spin-polarised): from 21 min (24 atoms, 63 k-points, 3 steps) to 2.9 h (48 atoms, 36 k-points, 6 steps) on 32 vCPUs (AMD EPYC), summing to 4.3 h.", "VASP, optB86b-vdW single point with band energies (12 atoms, 256 k-points, bands at 172 k-points, spin-polarised): 22 min on 16 vCPUs (AMD EPYC).", "Together these used 441 vCPU-hours."]}}